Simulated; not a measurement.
{"formula": "Y2MnZnC", "space_group": "P4/mmm", "property": "surface energy and work function", "of": {"face": "(0 0 1)", "termination": "half a plane of MnZn, with Y2C at 1.96 Å beneath it as cut"}, "method": {"name": "r²SCAN on a slab", "program": "dft", "known_error": "In our r²SCAN tests on four faces of Fe and Ni, work functions were 0.25 to 1.0 eV too low, and Fe's mean surface energy matched measurement; other magnets' are untested."}, "notes": ["The slab was started in the crystal's magnetic order, and no other was tried at the face.", "The surface stress is rough: in our test on one face of a metal, it went from 0.8 to 1.9 N/m with the mesh and the thickness.", "The moments are sizes, for each element's outermost atoms, however deep those lie. Each is within a sphere whose radius is about 0.4 of its atom's shortest bond, so a change in that bond at the face changes the value by that alone.", "The cut leaves half of one plane on each side, and a face that ends in a whole plane can have very different values.", "The cut breaks 16.4 Y–Mn (3.15 Å), 16.4 Y–Zn (3.15 Å), 8.2 Mn–Zn (3.50 Å) and 4.1 Mn–C (1.96 Å) bonds per nm², for the two new faces together.", "The slab is bare and stoichiometric. A learned potential (PET-OMat) chose its cut and starting positions, from which r²SCAN relaxed it. A reconstruction may have been missed, and no other thickness was tried.", "The remaining notes are on the crystal's structure and ground state.", "r²SCAN can give a metal moments that are too large, or that the real one lacks, and can choose the wrong order."], "structure": {"cell": {"a": 4.943, "c": 3.912}, "sites": [["Y", "2e", 0, 0.5, 0.5], ["Mn", "1a", 0, 0, 0], ["Zn", "1c", 0.5, 0.5, 0], ["C", "1b", 0, 0, 0.5]], "relaxed_in": "r²SCAN", "starting_structure": "a calculated one from the Alexandria database", "slab": {"atoms": 40, "thickness_A": 15.6, "surface_cell": {"a": 4.94, "b": 9.89, "gamma": 90.0}}}, "values": {"surface_energy_J_per_m2": 1.65, "work_function_eV": 3.71, "tensile_surface_stress_averaged_over_directions_N_per_m": 0.8, "outer_atoms_move_out_from_slab_middle_A": {"Mn": 0.0, "Zn": 0.02}, "moment_within_spheres_of_topmost_atoms_μB": {"Mn": 3.42}, "their_moment_within_spheres_in_the_crystal_μB": {"Mn": 2.94}}, "ground_state": {"method": "r²SCAN", "program": "dft", "energy_above_hull_meV_per_atom": 0, "magnetic_order": "antiferromagnetic"}, "notes_on_the_results": {"notes": ["Another cut of this face gives 1.6 J/m², as the mean of its two sides."]}, "run_times": {"this_property": ["The learned potential PET-OMat, first guess at the structure, which DFT may not use (10 atoms): 12 s on 4 vCPUs (Intel Xeon).", "The learned potential PET-OMat, screening and relaxations of candidate slabs, 3 runs (at most 96 atoms): from 41 s (1 face) to 5.4 min (12 faces) on 16 vCPUs, summing to 7.2 min.", "r²SCAN relaxation in a fixed cell, 4 runs (spin-polarised, cell with vacuum): from 42 s (20 atoms, 64 k-points, 5 steps) to 2.0 min (30 atoms, 40 k-points, 5 steps) on 16 vCPUs, summing to 5.6 min.", "r²SCAN single point, 8 runs (spin-polarised): from 15 s (10 atoms, 1,089 k-points) to 3.3 min (30 atoms, 56 k-points, cell with vacuum) on 16 vCPUs, summing to 12 min.", "Together these used 6.5 vCPU-hours.", "These runs were for 4 cuts of its faces together."]}}